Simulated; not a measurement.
{"conductor": "NiSi (MnP type)", "space_group": "Pnma", "boundary": "(110) twin boundary", "disorientation_deg": 67, "guest": "B in place of Si", "series": ["The resistance that guests add to the (110) twin boundary of NiSi (MnP type)", "The resistance that B adds to conductors' grain boundaries"], "method": "Landauer transmission at zero bias between two semi-infinite perfect crystals, from plane-wave PAW DFT in our DFT code, in r²SCAN, PBEsol and LAK (the meta-GGA of Lebeda, Aschebrock and Kümmel), all on one structure. The junction's potential comes from a slab of 138 atoms, with about 15 Å or more of each crystal, k-points that span 38 Å or more, a Gaussian smearing of 0.1 eV and no search for lower electronic states. Each crystal's potential comes from a bulk run of its own. The plane waves fade out smoothly around 480 eV in r²SCAN, 360 eV in PBEsol and 570 eV in LAK. The conductance per area, G, is averaged over the electrons' energies at 300 K, with the atoms at rest, and is summed over 1,078 inequivalent k-points in r²SCAN, which the program refined. With G₁ and G₂ the perfect crystals' ballistic conductances, the specific resistance is 1/G − (1/G₁ + 1/G₂)/2, a formula that takes the arriving electrons' directions to be randomised. 1 fΩ m² is 10⁻¹⁵ Ω m². Those sizes and methods are of the cell with 2.94 guests per nm². The clean boundary has the same cutoffs, in its own repeat.", "structure_found_by": "The clean boundary is flat, ordered and at 0 K. 999 trials on interatomic potentials, ranked by the learned potential PET-MAD, proposed its forms, at the crystal's own composition. r²SCAN relaxed the best in a periodic bicrystal, whose boundaries are about 13 Å apart, and this is the lowest that ended soundly, or the simplest that ties with it. It was then set between two perfect crystals at r²SCAN's lattice, which were held at the offset of that bicrystal's grains, and r²SCAN relaxed the 18 Å between them again, in a slab with about 7 Å or more of each. At 1.47 guests per nm², a learned potential proposed the guest's sites, r²SCAN relaxed 6 of them, and the lowest sound one was taken. Each denser cell starts from that site in a smaller repeat, with no new search, so it needn't be the lowest form at its coverage, and whether it would form wasn't calculated. Every cell was relaxed as a bicrystal with guests at one of its two boundaries, whose grains could part and slide, and then between perfect crystals as the clean one was. The guests are an ordered array, and not a random one. The dilute guest had no moment over 0.1 μB, so no cell has spin.", "tests": "On 15 ordered grain boundaries in 11 conductors, 25 Å of each crystal in the slab changed the resistance by at most 0.5%. Relaxing a region about 10 Å thicker around each of those boundaries changed its resistance by at most 2%. As a second code, SIESTA with TBtrans repeated 200 of our smaller ordered boundaries in PBEsol, on the same structures and by the same formula. Of those, 95 had a guest, and 183 were drawn at random. It gave no result on 2 more. Our DFT code's whole resistance differed from SIESTA's by a median 1.3%, and by at most 20%. In seven null tests, in which the guest was the host's own atom in a shaken supercell, the resistance came within 1.5% of the clean boundary's, and our margin for a real change is twice that. Without the refined run, what the guests add in the main method moved by a median 0.2% of the clean boundary's resistance, and by at most 3%, in 51 cells of 19 cases. A null test at copper's coherent twin was then 3.6% off, so without that run the margin is 7% at a boundary that reflects under a tenth.", "lab_check": "We found no usable measurement of what a known amount of an impurity adds to a boundary's resistance. On elemental metals' clean boundaries this method missed its lab check, as in earlier studies, since real polycrystals resisted up to several times as much.", "the_dilute_site": {"about": "In r²SCAN, PBEsol and RPBE, on r²SCAN's structures, scaled to each method's lattice, at a fixed length and at 0 K. A negative energy favours the boundary over the guest's lowest such site in the bulk. In 20 tests, twice the area moved such an energy by about 0.04 eV on average (3 to 6% of the mean size), and by 0.2 eV at most. The lab check above isn't of these energies.", "sort": "in place of Si", "distance_from_the_boundary's_plane_A": 1.0, "segregation_energy_eV": {"r²SCAN": -0.39, "PBEsol": -0.4, "RPBE": -0.33}}, "by_coverage": [{"guests_per_nm2": 1.47, "guests'_spacing_along_their_rows_and_between_those_A": [8.3, 8.2], "doubts": ["Some of these results are doubtful; see the notes after them."], "results": {"r²SCAN": {"specific_resistance_fOhm_m2": 1.19, "conductance_per_fOhm_m2": 0.3523, "perfect_crystal's_ballistic_conductance_per_fOhm_m2": 0.605, "percent_of_channels_reflected": 41.8, "program's_estimate_of_the_k_sum's_error_in_the_conductance_percent": 0.6}, "PBEsol": {"specific_resistance_fOhm_m2": 1.16, "conductance_per_fOhm_m2": 0.359, "perfect_crystal's_ballistic_conductance_per_fOhm_m2": 0.617, "percent_of_channels_reflected": 41.8, "program's_estimate_of_the_k_sum's_error_in_the_conductance_percent": 0.6}, "LAK": {"specific_resistance_fOhm_m2": 1.2, "conductance_per_fOhm_m2": 0.3483, "perfect_crystal's_ballistic_conductance_per_fOhm_m2": 0.599, "percent_of_channels_reflected": 41.9, "program's_estimate_of_the_k_sum's_error_in_the_conductance_percent": 0.5}}, "clean_boundary's_specific_resistance_fOhm_m2": {"r²SCAN": 1.17, "PBEsol": 1.15, "LAK": 1.19}, "added_resistance_fOhm_m2": {"r²SCAN": 0.02, "PBEsol": 0.02, "LAK": 0.02}, "added_as_percent_of_the_clean": {"r²SCAN": 1, "PBEsol": 1, "LAK": 1}, "agreement": "The change is within our margin of 3% in every method.", "in_r²SCAN": {"guest's_neighbours_within_1.25_times_its_shortest_bonds_A": {"Ni": [2.17, 2.17, 2.17, 2.21, 2.23], "Si": [2.36, 2.38, 2.53]}, "widening_over_the_clean_boundary_A": -0.08, "grains'_slide_from_the_start_A": 0.04, "largest_change_in_a_distance_under_3.5_A_from_the_start_A": 0.04, "guest's_Bader_charge_e": -0.27}, "notes_on_the_results": {"doubts": ["In r²SCAN and PBEsol and LAK this cell or the clean one lacks the second, refined self-consistent run, so their difference is less sure."]}}, {"guests_per_nm2": 2.94, "guests'_spacing_along_their_rows_and_between_those_A": [5.6, 6.1], "doubts": ["Some of these results are doubtful; see the notes after them."], "results": {"r²SCAN": {"specific_resistance_fOhm_m2": 1.27, "conductance_per_fOhm_m2": 0.3424, "perfect_crystal's_ballistic_conductance_per_fOhm_m2": 0.605, "percent_of_channels_reflected": 43.4, "program's_estimate_of_the_k_sum's_error_in_the_conductance_percent": 0.6}, "PBEsol": {"specific_resistance_fOhm_m2": 1.24, "conductance_per_fOhm_m2": 0.3493, "perfect_crystal's_ballistic_conductance_per_fOhm_m2": 0.617, "percent_of_channels_reflected": 43.4, "program's_estimate_of_the_k_sum's_error_in_the_conductance_percent": 0.6}, "LAK": {"specific_resistance_fOhm_m2": 1.28, "conductance_per_fOhm_m2": 0.339, "perfect_crystal's_ballistic_conductance_per_fOhm_m2": 0.6, "percent_of_channels_reflected": 43.5, "program's_estimate_of_the_k_sum's_error_in_the_conductance_percent": 0.6}}, "clean_boundary's_specific_resistance_fOhm_m2": {"r²SCAN": 1.17, "PBEsol": 1.15, "LAK": 1.19}, "added_resistance_fOhm_m2": {"r²SCAN": 0.1, "PBEsol": 0.09, "LAK": 0.1}, "added_as_percent_of_the_clean": {"r²SCAN": 8, "PBEsol": 8, "LAK": 8}, "agreement": "All 3 methods with a value have it raise the resistance, by 8%.", "in_r²SCAN": {"guest's_neighbours_within_1.25_times_its_shortest_bonds_A": {"Ni": [2.14, 2.16, 2.17, 2.19, 2.24], "Si": [2.39, 2.39, 2.55]}, "widening_over_the_clean_boundary_A": -0.17, "grains'_slide_from_the_start_A": 0.14, "largest_change_in_a_distance_under_3.5_A_from_the_start_A": 0.16, "guest's_Bader_charge_e": -0.25}, "notes_on_the_results": {"doubts": ["In r²SCAN and PBEsol and LAK this cell or the clean one lacks the second, refined self-consistent run, so their difference is less sure."]}}], "the_boundary": {"about": "In r²SCAN, for the clean boundary in the periodic bicrystal. A bond joins unlike atoms within 2.94 Å. An atom is disturbed if its neighbours lie, as a root mean square, over a tenth of the shortest bond from their places in either grain.", "lattice_constants_A": [5.111, 3.345, 5.569], "energy_J_m2": 0.647, "excess_volume_A3_per_A2": -0.05, "repeat's_area_A2": 34.0, "the_boundary's_plane_is": "a glide plane", "disturbed_atoms_per_nm2": 35.3, "net_bonds_missing_per_nm2": 0.0, "shortest_distances_A": {"bicrystal": {"Ni–Ni": 2.6, "Ni–Si": 2.25, "Si–Si": 2.5}, "bulk": {"Ni–Ni": 2.64, "Ni–Si": 2.26, "Si–Si": 2.65}}}, "structure_at_2.94_guests_per_nm2": {"guest's_place_among_the_atoms_between_counted_from_0": 23, "repeat_in_the_plane_A": [[5.5689, 0.0, 0.0], [0.0, 6.1081, 0.0]], "lower_crystal": {"fills_the_heights_below_A": 3.47, "vectors_A": [[5.5689, 0.0, 0.0], [0.0, 6.1081, 0.0], [0.0, -1.8314, 2.7987]], "atoms_A": [["Ni", 8.012, 5.063, 5.59], ["Ni", 5.227, 6.22, 8.346], ["Ni", 5.908, 8.359, 9.745], ["Ni", 8.692, 7.202, 6.99], ["Si", 4.639, 5.795, 6.069], ["Si", 7.424, 5.488, 7.867], ["Si", 9.28, 7.627, 9.266], ["Si", 6.495, 7.934, 7.468]]}, "atoms_between_A": [["Si", 3.712, 5.188, 3.672], ["Ni", 0.342, 5.919, 4.148], ["Ni", 3.129, 2.931, 4.183], ["Si", 0.933, 3.659, 4.663], ["Si", 1.864, 1.216, 5.071], ["Ni", 5.232, 1.948, 5.548], ["Ni", 2.44, 5.069, 5.598], ["Si", 4.634, 5.801, 6.063], ["Si", 3.721, 3.355, 6.45], ["Ni", 0.339, 4.081, 6.936], ["Ni", 3.122, 1.1, 7.008], ["Si", 0.916, 1.842, 7.485], ["Si", 1.827, 5.508, 7.855], ["Ni", 5.219, 0.135, 8.321], ["Ni", 2.449, 3.237, 8.348], ["Si", 4.669, 3.975, 8.883], ["Si", 3.726, 1.566, 9.306], ["Ni", 3.148, 5.423, 9.727], ["Ni", 0.294, 2.22, 9.84], ["Si", 0.933, 6.083, 10.246], ["Si", 1.852, 3.735, 10.527], ["Ni", 5.225, 4.296, 11.15], ["Ni", 2.468, 1.497, 11.176], ["B", 4.46, 2.213, 11.482], ["Si", 3.779, 5.914, 11.987], ["Ni", 0.258, 0.734, 12.349], ["Ni", 3.126, 3.657, 12.393], ["Si", 0.819, 2.89, 12.712], ["Si", 1.742, 5.319, 13.303], ["Ni", 5.152, 4.624, 13.715], ["Ni", 2.386, 1.42, 13.723], ["Si", 4.573, 0.786, 14.281], ["Si", 3.644, 3.161, 14.63], ["Ni", 0.298, 2.48, 15.098], ["Ni", 3.076, 5.458, 15.223], ["Si", 0.871, 4.71, 15.633], ["Si", 1.807, 1.077, 16.003], ["Ni", 5.189, 0.322, 16.525], ["Ni", 2.398, 3.307, 16.571], ["Si", 4.591, 2.581, 17.016], ["Si", 3.682, 5.008, 17.454], ["Ni", 0.303, 4.28, 17.908], ["Ni", 3.084, 1.153, 17.934], ["Si", 0.895, 0.43, 18.434], ["Si", 1.822, 2.87, 18.832], ["Ni", 5.189, 2.141, 19.296], ["Ni", 2.406, 5.137, 19.36], ["Si", 4.608, 4.397, 19.836], ["Si", 3.676, 0.74, 20.226], ["Ni", 0.304, 0.009, 20.714], ["Ni", 3.087, 2.99, 20.751], ["Si", 0.889, 2.263, 21.224]], "upper_crystal": {"fills_the_heights_above_A": 21.428, "vectors_A": [[-5.5689, 0.0, 0.0], [0.0, -6.1081, 0.0], [0.0, 1.8314, 2.7987]], "atoms_A": [["Ni", 3.084, 5.433, 15.152], ["Ni", 5.868, 4.276, 17.908], ["Ni", 5.188, 2.138, 19.307], ["Ni", 2.403, 3.295, 16.552], ["Si", 6.456, 4.701, 15.631], ["Si", 3.672, 5.008, 17.429], ["Si", 1.816, 2.87, 18.828], ["Si", 4.6, 2.563, 17.031]]}}, "run_times": ["r²SCAN relaxation between two leads, in our DFT code (92 atoms): 12 s on one H200.", "r²SCAN relaxation of a bicrystal and its third vector, in our DFT code (144 atoms): 81 s on 32 vCPUs (AMD EPYC).", "r²SCAN relaxation of a bicrystal and its third vector, in our DFT code (144 atoms): 18 s on one H200.", "r²SCAN relaxation between two leads, in our DFT code, 2 runs (92 to 184 atoms): 235 to 260 s each on 32 vCPUs (Intel Xeon).", "r²SCAN transmission in our DFT code (276 atoms): 387 s on one H100.", "PBEsol transmission in our DFT code (276 atoms): 322 s on one H100.", "LAK transmission in our DFT code (276 atoms): 937 s on one H100.", "r²SCAN transmission in our DFT code, 2 runs (138 atoms): 1,278 to 1,313 s each on 32 vCPUs (AMD EPYC).", "PBEsol transmission in our DFT code, 2 runs (138 atoms): 1,944 to 5,114 s each on 32 vCPUs (Intel Xeon).", "LAK transmission in our DFT code, 2 runs (138 atoms): 4,557 to 4,840 s each on 32 vCPUs (Intel Xeon).", "r²SCAN relaxation of a bicrystal and its third vector, in our DFT code, 2 runs (72 atoms): 42 to 119 s each on 16 vCPUs (AMD EPYC)."]}